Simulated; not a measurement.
{"property": "adsorption energy beyond DFT", "adsorbate": "HfCl4", "adsorbate_name": "hafnium tetrachloride", "adsorbate_formula": "Cl4Hf", "surface": "bare monoclinic ZrO₂(-111)", "series": ["Adsorption of compounds of Hf on bare monoclinic ZrO₂(-111), changing the ligands", "Adsorption of the compounds MCl4 on bare monoclinic ZrO₂(-111), changing the central atom M", "Adsorption of HfCl4 on bare oxides, changing the oxide", "Adsorption of HfCl4 on monoclinic ZrO₂(-111), changing how the surface is ended"], "definition": "The energy of the slab with one adsorbate, less those of the relaxed clean slab and the free adsorbate, so that a negative one means binding. It has no zero-point, thermal or spin–orbit term.", "slab": "The slab was cut from the bulk crystal, with 3 trilayers, of which the lowest is held. Its back is bare and relaxed. Its cell has 72 O and 36 Zr, and one adsorbate on one side, which is 0.75 per nm².", "structures": "A value beyond DFT is from single points on r²SCAN+rVV10's lattice and structures, and not at its own minimum. The structure with the adsorbate is the lowest found in which it stays whole, from poses that learned potentials proposed. Its Hf is bonded to 2 O of the surface; 2 of its Cl are each bonded to 1 Zr of the surface; 1 of its Cl is bonded to 2 Zr of the surface.", "methods": {"RPA": "Exact exchange and the RPA's correlation on PBEsol's orbitals, with PAW, cutoffs of 570 eV for the orbitals and 200 eV for the response, and the DFT code's own corrections for that cutoff and for the mesh. It takes the whole slab, without spin, in a cell 24 Å high, with the Γ point, and the free adsorbate in a box. rSE adds renormalised single excitations.", "the functionals": "Plane-wave PAW DFT, with a dipole correction and Gaussian smearing of 0.01 eV, extrapolated to none. r²SCAN+rVV10 relaxed the slabs at a cutoff of 570 eV with the Γ point. rev-vdW-DF2, RPBE-D3, HSE06-D3 and ωB97M-V are self-consistent single points on those structures, at 510 eV (570 for ωB97M-V). D3 is the dftd3 library's, with zero damping for RPBE and Becke–Johnson damping for HSE06. The free adsorbate is in a box, at Γ. The DFT code's cutoffs are the middle of a smooth edge, and its single points have its search for lower electronic states. The slab's runs have no spin, and that with the adsorbate was tested for a magnetic state."}, "known_errors": {"beyond DFT": "This sort of face and adsorbate is unchecked against measurements. Against 13 measured energies of small molecules on bare TiO₂, RPA+rSE erred by 0.23 eV (29%) on average, nearly all by binding too strongly, which missed our marks; RPA erred by 0.06 eV (8%) on average, which met our marks; r²SCAN+rVV10 erred by 0.14 eV (18%) in the same cases. rSE can overshoot in bonds to a metal with an empty d shell. In 76 adsorptions on covalent faces, mostly weak ones (with a median of 0.4 eV), correcting a cluster to CCSD(T) moved RPA+rSE by 0.03 eV (6%) on average, and the RPA alone lay 0.09 eV (17%) from the result. In tests of convergence alone, a finer mesh or a higher response cutoff moved the RPA by 0.01 eV (1%) on average.", "the functionals": "Against 25 measured energies of small molecules on bare MgO, TiO₂ and ZnO, r²SCAN+rVV10 passed our check. It missed them by 0.12 eV on average (20% of their mean), always binding too strongly, and changes between like cases by 0.08 eV (23%). The other methods' errors in the energies were 9% in rev-vdW-DF2, 17% in RPBE-D3, 24% in HSE06-D3 and 19% in ωB97M-V. None of those adsorbates had Cl or Hf, so this case counts as unchecked. In 76 adsorptions of molecules on silicon and, less often, its oxide and nitride, mostly weak ones, the mean differences from our values corrected to CCSD(T) were 8% (0.05 eV) for r²SCAN+rVV10, 10% for rev-vdW-DF2, 12% for ωB97M-V, 15% for RPBE-D3 and 17% for HSE06-D3. In 70 random cases, two searches that were at least as thorough as this one differed by over 0.05 eV in five (by up to 1.2 eV, or about 50%), and in a sixth only one of them found a minimum with the molecule whole. So a lower structure is missed in a few per cent or more. In 25 cases, 1.3 to 2 times the area moved the energy by 0.02 eV on average (1%), and 0.19 at most. In 27 cases on nine crystalline faces, a slab half as thick again moved it by 0.01 eV on average (1%) and 0.08 at most, but on rutile TiO₂(110) the thickness moved it by up to 0.3 eV (12%)."}, "doubts": ["Some of these results are doubtful; see the notes after them."], "adsorption_energy_eV": {"RPA+rSE": -3.52, "RPA": -3.2, "r²SCAN+rVV10": -3.42, "rev-vdW-DF2": -2.88, "RPBE-D3": -2.45, "HSE06-D3": -3.71, "ωB97M-V": -3.7}, "agreement": "All the methods agree on the sign.", "parts_of_RPA+rSE_eV": {"without_correlation": -1.65, "RPA_correlation": -1.55, "single_excitations": -0.32}, "structure": {"about": "In Å, from the slab's nearest atom, with z along the outward normal.", "cell_ang": [[11.97, 0.0, 0.0], [-4.981, 11.115, 0.0], [0.0, 0.0, 30.0]], "adsorbate": ["Hf 1.56 -0.06 1.24", "Cl 1.25 2.45 1.23", "Cl 3.97 0.61 1.63", "Cl 0.78 -0.43 3.41", "Cl 1.57 -2.80 1.07"], "nearest_atoms_of_the_slab": ["O 0.00 0.00 0.00", "O 2.60 -0.70 -0.46", "Zr 1.51 3.14 -1.42", "Zr 4.03 0.76 -1.18", "Zr 0.87 -4.22 -1.40", "O 2.83 -4.76 -0.75", "O -0.49 2.51 -1.25", "Zr 3.95 -2.85 -0.86", "O 3.53 2.78 -0.78", "Zr 0.93 -0.86 -1.75", "O -0.36 -2.40 -1.45", "O 2.09 -2.63 -2.21", "O 5.17 -1.09 -1.00", "O 0.37 4.90 -1.13", "O 1.92 1.15 -2.04", "O 6.04 1.25 -1.27", "O -1.05 -4.73 -0.91"]}, "notes_on_the_results": {"doubts": ["It counts as whole, but has 1 Hf–Cl bond stretched by over 18%, and so has gone part of the way to a reaction."]}, "run_times": ["the RPA on PBEsol's orbitals, in the DFT code, 2 runs (108 to 113 atoms): 74 to 80 s each on one H200.", "the RPA on PBEsol's orbitals, for the free adsorbate, in the DFT code (5 atoms): 23 s on one H100."]}